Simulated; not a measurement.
{"fragment": "SiBr2Cl", "formula": "SiBr2Cl", "face": "tetragonal MoSi₂(112)", "about": "Part of a network of reactions for the thermal atomic layer deposition of MoSi2 on itself. The slab was cut from the crystal at rev-vdW-DF2's lattice (a = 3.215, c = 7.867 Å), and is 8.3 Å thick, with its lowest 57% of atoms held and Si outermost. In rev-vdW-DF2 it had the lowest surface energy of 19 endings of 9 low-index faces that aren't polar, each in its smallest cell, at chemical potentials midway between those of the film's equilibria with its two neighbouring solids. In rev-vdW-DF2's tests of this slab with Cl, CO and an adatom, a finer k-mesh than the energies' moved an energy of adsorption by up to 0.02 eV (1.8%), a wider cell (where the site was the same) by 0.03 eV (2.3%), and more held layers by 0.09 eV (7.4%), where the percentages are of those energies' mean size. Its outer atoms shift off their symmetric places, in patterns that lie within 0.02 eV a cell of one another. The film is taken to be this form of the crystal, though it may grow in another, or be amorphous.", "method": "Plane-wave PAW DFT. rev-vdW-DF2 made the structures and vibrations, from starts that learned potentials proposed, and r²SCAN+rVV10, optB88-vdW and RPBE are single points on those structures. optB88-vdW is close kin to rev-vdW-DF2, so their agreement shows little, and RPBE has no dispersion, so it binds large fragments too weakly. A star marks what is adsorbed. Each fragment is alone in its cell on a clean face, where a film that grows is crowded and rough. Energies are electronic, with no zero-point energy unless they say so. The slab is Mo24Si60, with its lowest 48 atoms held, in a cell of 1.24 nm² by 25 Å, with a dipole correction. Its k-mesh is 2×2 shifted for structures and 3×3 for energies, which are extrapolated from a Gaussian smearing of 0.2 eV. Each energy had a search for lower electronic states. rev-vdW-DF2's also tested for a magnet, and the other methods have spin only where it found one. Free molecules and solids were relaxed in rev-vdW-DF2 too, in cells and meshes of their own, and each method has one cutoff for them and the slab. Atoms count as bonded within 1.22 times the sum of their covalent radii plus 0.1 Å, and hollows of different stacking aren't told apart. Wavenumbers are with the slab held still, so by the reduced mass the stretch of a bond to one of its atoms is too low, by up to about half where that atom is much the lighter.", "search": "The learned potential PET-MAD relaxed 56 starts, which were made by docking it at random sites. It then tried 32 changes to the lowest. Another learned potential relaxed 96 more starts. DFT relaxed 5 of the proposed structures.", "known_errors": ["Against 9 binding energies of H, O and small molecules on Ru, Rh and Ir, derived from measurements, the mean absolute error was 0.33 eV (29% of the mean size) in rev-vdW-DF2, 0.49 (43%) in r²SCAN+rVV10, 0.33 (29%) in optB88-vdW and 0.29 (25%) in RPBE. In rev-vdW-DF2, all of them were too strong. RPBE's error is mostly that of NH₃ and two alkanes, which it binds too weakly or not at all. In rev-vdW-DF2, 7 differences between them of over 0.2 eV (0.61 on average) were 25% off, and 100% had the right sign. So rev-vdW-DF2 missed our pass mark (0.2 eV and 25%, with differences under 50% off and 85% right in sign). Trends between faces are barely tested. No measured case had a halogen, a precursor or a large ligand, or was on Mo or a compound.", "A random 75 early fragments were searched again, about three times as hard and from another seed. In rev-vdW-DF2 that found a state over 0.1 eV lower (3% of a mean formation energy) in 6 of them, by at most 0.8 eV. The larger ones among them had had about 50 to 65 starts on PET-MAD, where later ones have 112."], "first_starts_that_became_something_else_on_PET-MAD": {"SiBrCl* + Br*": 8, "SiBr2* + Cl*": 6, "SiBr* + Br* + Cl*": 1}, "formation_energy_eV": {"reaction": "HCl(g) + SiH4(g) + 2 HBr(g) → SiBr2Cl* + 3.5 H2(g)", "rev-vdW-DF2": -3.56, "r²SCAN+rVV10": -3.72, "optB88-vdW": -3.71, "RPBE": -2.6, "range": "1.12 eV, 33% of their mean size (0.16 eV without RPBE)", "signs": "agree"}, "in_rev-vdW-DF2": {"bonded": "Si to 1 Si", "bonds_to_the_slab_Å": {"Si2–Si(s)": [2.34]}, "own_bonds_Å": {"Cl1–Si2": 2.07, "Si2–Br3": 2.25, "Si2–Br4": 2.25}, "bader_charge_e": -0.3, "bader_charges_e": {"Cl1": -0.73, "Si2": 1.72, "Br3": -0.64, "Br4": -0.64}, "work_function_eV": {"clean": 4.58, "with_it": 5.0}, "largest_move_of_a_slab_atom_Å": 0.08, "wavenumbers_cm-1": "12 16 18 62 64 90 121 132 216 410 423 522", "structure_Å": "Cl1 0.00 0.00 3.41; Si2 1.09 1.45 2.42; Br3 3.23 1.27 3.09; Br4 0.32 3.46 3.05; Si(s) 1.04 1.29 0.08"}, "run_times": ["a search for a fragment's poses with the learned potential PET-MAD (88 atoms): 171 s on 16 vCPUs (AMD EPYC).", "relaxations with a learned potential, and not DFT (88 atoms): 19 s on one shared H100.", "rev-vdW-DF2 relaxation of a slab, 6 runs (84 to 88 atoms): 23 to 90 s each on 16 vCPUs (AMD EPYC).", "rev-vdW-DF2 single point on a slab, with a search for lower electronic states, 3 runs (84 to 88 atoms): 16 to 186 s each on 16 vCPUs (AMD EPYC).", "r²SCAN+rVV10 single point on a slab, with a search for lower electronic states, 2 runs (84 to 88 atoms): 77 to 92 s each on 16 vCPUs (AMD EPYC).", "optB88-vdW single point on a slab, with a search for lower electronic states, 2 runs (84 to 88 atoms): 29 to 48 s each on 16 vCPUs (AMD EPYC).", "RPBE single point on a slab, with a search for lower electronic states, 2 runs (84 to 88 atoms): 24 to 41 s each on 16 vCPUs (AMD EPYC).", "rev-vdW-DF2 force constants of an adsorbate by finite differences in the DFT code (88 atoms): 213 s on 16 vCPUs (AMD EPYC)."]}